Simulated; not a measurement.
{"formula": "Ag2GaS3", "space_group": "Imm2", "property": "electric field gradients and quadrupole couplings", "method": {"name": "r²SCAN", "program": "dft", "known_error": "In our tests on 74 crystals, 83 quadrupole couplings of various elements lay typically 10% from the measured ones, and within 25% four times in five, though small ones can be far off."}, "notes": ["The gradients are for atoms at rest. Vzz is the tensor's principal value of largest size. A coupling is the size of eQVzz/h, for the isotope's tabulated quadrupole moment Q (Stone, IAEA, INDC(NDS)-0833, 2021). A site's number counts its element's sites in the structure's order."], "caution": "Some of these results are doubtful; see the notes after them.", "values": {"sites": {"Ag": {"Vzz_1e21_V_per_m2": 3.67, "asymmetry": 0.49}, "Ga": {"Vzz_1e21_V_per_m2": -2.56, "asymmetry": 0.54, "Vzz_axis": "along b", "isotope": "69Ga", "quadrupole_coupling_size_MHz": 10.6, "highest_NQR_line_MHz": 5.55}, "S1": {"Vzz_1e21_V_per_m2": -7.23, "asymmetry": 0.67, "isotope": "33S", "quadrupole_coupling_size_MHz": 12.1, "highest_NQR_line_MHz": 6.5}, "S2": {"Vzz_1e21_V_per_m2": -5.26, "asymmetry": 0.48, "isotope": "33S", "quadrupole_coupling_size_MHz": 8.83, "highest_NQR_line_MHz": 4.59}}}, "structure": {"cell": {"a": 3.728, "b": 11.757, "c": 5.988}, "sites": [["Ag", "4d", 0, 0.3362, 0], ["Ga", "2a", 0, 0, 0.0177], ["S", "2b", 0, 0.5, 0.2877], ["S", "4d", 0, 0.159, 0.231]], "relaxed_in": "r²SCAN", "starting_structure": "a calculated one from the Alexandria database"}, "ground_state": {"method": "r²SCAN", "program": "dft", "energy_above_hull_meV_per_atom": 75, "magnetic_order": "none"}, "notes_on_the_results": {"notes": ["By Löwdin's projections, Ga's p orbital along the axis of Vzz holds 0.58 electrons, and the two across it 0.56 each on average. These counts move charge from anions to cations, so they compare only between sites with like neighbours, and to about 0.03 electron. In our tests an imbalance of under 0.2 electron followed the gradient poorly.", "At Ag, S1 and S2, a coarser mesh of k-points may change the gradient by up to a quarter, or by 0.04 × 10²¹ V/m² where it is small."]}, "run_times": {"this_property": ["r²SCAN single point with electric field gradients, 2 runs (6 atoms): 13 s (1,536 k-points) and 17 s (3,000 k-points) on 16 vCPUs (AMD EPYC).", "r²SCAN single point (6 atoms, 648 k-points): 28 s on 4 vCPUs (AMD EPYC).", "Together these used 9.9 vCPU-minutes."]}}